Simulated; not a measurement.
{"conductor": "Nb (bcc)", "space_group": "Im-3m (229)", "shape": "a free-standing wire along [100]", "atoms_in_the_bare_cut's_repeat": "Nb9", "nominal_diameter_nm_at_r²SCAN's_lattice": 0.79, "series": ["The wires of Nb (bcc) along [100]", "Conductors' bare wires of about 0.8 nm in diameter"], "about": "The ballistic conductance counts the channels that are open along the current, with the atoms at rest. It's the most that this perfect periodic structure could pass, with ideal contacts, and isn't a resistivity: a real line conducts far less once it's longer than a mean free path, and roughness can scatter its surface's states most.", "method": "Plane-wave PAW DFT in VASP, in r²SCAN, PBEsol, RPBE and PBEsol+SOC, at 450 eV, with the datasets Nb_pv, about 11 Å of vacuum and no dipole correction. The structure is r²SCAN's, and in PBEsol and RPBE it's scaled evenly to that method's own bulk volume, without being relaxed again. PBEsol+SOC adds spin–orbit coupling to PBEsol's converged potential from a run with no spin, without further self-consistency. The self-consistent run, which gives the work function, has a Gaussian smearing of 0.06 eV, and k-points that span 60 Å or more. In its fixed potential we took the bands and their slopes at 76 k-points in r²SCAN, on a mesh that is 4 times as fine near the Fermi level. Our own script then continued each level linearly across its cell of that mesh, found the chemical potential at 300 K, and averaged the number of open channels over the electrons' energies. The bulk's values are calculated likewise, along the same direction. The nominal diameter and cross-section are those of a cylinder that holds the conductor's atoms at the bulk's mean volume for an atom. The excess energy is at 0 K, over as much of the bulk crystal as its atoms make. 1 fΩ m² is 10⁻¹⁵ Ω m², and one quantum is 77.5 µS.", "structure_found_by": "Of the round cuts of about this diameter through the crystal, we took the one that breaks the fewest bonds for its girth, by a count of bonds and not by DFT. It keeps r²SCAN's bulk lattice along its axis, in the shortest repeat. PBEsol relaxed all its atoms, both as cut and from a shaken start with no symmetry. The shaken one ended no lower, to within 5 meV, so r²SCAN then relaxed the other. Longer repeats and other packings weren't searched, so it needn't be the lowest form, and a real wire might reconstruct or break up. r²SCAN's relaxation has 0.1 eV of smearing, and k-points that span 40 Å or more. With those it also tried a start with parallel moments and one with mixed signs. The cell is 0.072 eV lower with moments, so it was relaxed again with them. r²SCAN's final run at that structure had a largest moment of 0.53 μB and a conductance along [100] of 1.36 per fΩ m². It started from the relaxation's moments on the atoms, which needn't restart the relaxation's state. Another start ended 10 meV lower, with a largest moment of 0.48 μB and a conductance along [100] of 1.23 per fΩ m². We then relaxed it once more, from that other start, with the final run's settings, and with each stage taking the last one's density. It then lay 10 meV below the first of those two states. The results are all at this last structure, where the other methods start from its moments, and take a start from larger ones only if it ends over 3 meV lower. Another magnetic order may be lower still.", "tests": "Our sums gave free electrons' exact conductance within 1% in one, two and three dimensions, but they can miscount at a node or a small gap, usually upwards, unless the mesh there is very fine. Several metals' bulk conductances are within about 1% of those that a second code, our DFT code, gave by another method, and CoSi's and CuAl2's within 3%. A finer mesh moved most tested bulks' by at most about 1%. In six wires, of Cu, Ru, Mo, NiAl, CoSi and NbAs, a cutoff of 600 eV, 5 Å more vacuum or denser k-points in the self-consistent run moved r²SCAN's conductance by at most 1.3%, its excess energy by 0.2% and its work function by 0.09 eV (2%). Two other settings matter more. ", "lab_check": "The conductance hasn't been checked against measurements. The work functions missed our check, on 24 clean faces of ten elements, in films of 1.5 nm or more, against Derry, Kern and Worth's recommended values (as arXiv:1902.07811 quotes them). On average r²SCAN's were 0.28 eV (5.9%) off, PBEsol's 0.20 eV (4.2%) and RPBE's 0.41 eV (8.7%), mostly too low, where our mark was 5%. Their changes between faces were 38 to 43% off, against a mark of 35%, though about 89% had the right sign.", "doubts": ["Some of these results are doubtful; see the notes after them."], "results": {"r²SCAN": {"ballistic_conductance_along": {"[100]": {"in_quanta_of_2e2_over_h": 7.9, "per_area_of_the_cross_section_per_fOhm_m2": 1.23, "the_bulk's_per_fOhm_m2": 1.91, "over_the_bulk's": 0.646, "quanta_with_the_chemical_potential_shifted_by_eV": {"-0.2": 8.58, "-0.1": 8.52, "+0.1": 10.3, "+0.2": 13.3}, "percent_in_the_up_spin": 37, "conductivity_over_the_bulk's_if_all_states_had_one_lifetime": 0.592}}, "density_of_states_at_the_chemical_potential_per_eV_and_atom_of_the_conductor": 1.03, "the_bulk's_density_of_states": 1.43, "work_function_eV": 3.78, "excess_energy_eV_per_atom": 1.385, "excess_energy_per_nominal_surface_J_m2": 2.41, "moments_in_the_atoms'_spheres_muB": {"least": 0.03, "most": 0.48, "sum": 2.47}}, "PBEsol": {"lengths_scaled_by": 0.9894, "ballistic_conductance_along": {"[100]": {"in_quanta_of_2e2_over_h": 15.3, "per_area_of_the_cross_section_per_fOhm_m2": 2.44, "the_bulk's_per_fOhm_m2": 1.98, "over_the_bulk's": 1.24, "quanta_with_the_chemical_potential_shifted_by_eV": {"-0.2": 12.9, "-0.1": 13.9, "+0.1": 11.9, "+0.2": 8.07}, "percent_in_the_up_spin": 47, "conductivity_over_the_bulk's_if_all_states_had_one_lifetime": 0.895}}, "density_of_states_at_the_chemical_potential_per_eV_and_atom_of_the_conductor": 2.49, "the_bulk's_density_of_states": 1.44, "work_function_eV": 3.96, "excess_energy_eV_per_atom": 1.448, "excess_energy_per_nominal_surface_J_m2": 2.57, "moments_in_the_atoms'_spheres_muB": {"least": 0.03, "most": 0.09, "sum": 0.59}}, "RPBE": {"lengths_scaled_by": 1.0061, "ballistic_conductance_along": {"[100]": {"in_quanta_of_2e2_over_h": 11.1, "per_area_of_the_cross_section_per_fOhm_m2": 1.72, "the_bulk's_per_fOhm_m2": 1.89, "over_the_bulk's": 0.908, "quanta_with_the_chemical_potential_shifted_by_eV": {"-0.2": 8.94, "-0.1": 11.7, "+0.1": 11.6, "+0.2": 11.2}, "percent_in_the_up_spin": 39, "conductivity_over_the_bulk's_if_all_states_had_one_lifetime": 0.762}}, "density_of_states_at_the_chemical_potential_per_eV_and_atom_of_the_conductor": 1.93, "the_bulk's_density_of_states": 1.55, "work_function_eV": 3.72, "excess_energy_eV_per_atom": 1.235, "excess_energy_per_nominal_surface_J_m2": 2.12, "moments_in_the_atoms'_spheres_muB": {"least": 0.05, "most": 0.33, "sum": 1.93}}, "PBEsol+SOC": {"lengths_scaled_by": 0.9894, "ballistic_conductance_along": {"[100]": {"in_quanta_of_2e2_over_h": 15.0, "per_area_of_the_cross_section_per_fOhm_m2": 2.4, "the_bulk's_per_fOhm_m2": 1.97, "over_the_bulk's": 1.22, "quanta_with_the_chemical_potential_shifted_by_eV": {"-0.2": 13.1, "-0.1": 13.4, "+0.1": 10.2, "+0.2": 7.53}, "conductivity_over_the_bulk's_if_all_states_had_one_lifetime": 0.804}}, "density_of_states_at_the_chemical_potential_per_eV_and_atom_of_the_conductor": 2.67, "the_bulk's_density_of_states": 1.45}}, "agreement_on_the_conductance_per_area": {"[100]": {"range_across_methods_as_percent_of_their_mean": 62, "it_is": "above the bulk's in some methods, and below it in others"}}, "inside_the_wire": {"about": "In r²SCAN. The shares of the conductance along [100] weigh each state by its projections on the atoms' spheres, which favour d orbitals.", "a_bond_joins_atoms_of_the_ideal_cut_within_A": 3.45, "percent_of_the_bulk's_bonds_lost": 35, "mean_change_in_a_bond's_length_percent": -3.3, "widest_distance_across_between_nuclei_A": 6.0, "percent_of_atoms_that_lost_a_bond": 89, "percent_of_the_conductance_on_those": 95}, "structure_in_r²SCAN": {"repeat_A": [[3.3199, 0.0, 0.0]], "currents'_directions": {"[100]": [1.0, 0.0, 0.0]}, "atoms_A": [["Nb", 0.0, 4.4, 7.621], ["Nb", 1.66, 6.727, 7.621], ["Nb", 1.66, 4.4, 9.948], ["Nb", 1.66, 4.4, 5.294], ["Nb", 1.66, 2.073, 7.621], ["Nb", 0.0, 6.535, 9.756], ["Nb", 0.0, 6.535, 5.486], ["Nb", 0.0, 2.265, 9.756], ["Nb", 0.0, 2.265, 5.486]], "their_moments_muB": [0.03, 0.13, 0.13, 0.13, 0.13, 0.48, 0.48, 0.48, 0.48]}, "notes_on_the_results": {"doubts": ["It has moments in r²SCAN, unlike the bulk in these runs. r²SCAN tends to overestimate a metal's moments, so they may be too large or spurious.", "The methods differ by over half on the largest moment, which is part of their spread.", "In r²SCAN two starts ended in different states of the spins, and this is the lowest that we found.", "PBEsol's state has some spin, which PBEsol+SOC leaves out, so their difference needn't have the size, or even the sign, of spin–orbit coupling's own effect."]}, "run_times": ["r²SCAN relaxation of a bulk crystal, in VASP, 2 runs (1 atoms): 17 to 34 s each on 16 vCPUs (AMD EPYC).", "r²SCAN bands of a bulk crystal, in VASP (1 atoms): 292 s on 16 vCPUs (Intel Xeon).", "PBEsol relaxation of a bulk crystal, in VASP, 2 runs (1 atoms): 4 to 11 s each on 16 vCPUs (AMD EPYC).", "PBEsol bands of a bulk crystal, in VASP (1 atoms): 96 s on 16 vCPUs (AMD EPYC).", "RPBE relaxation of a bulk crystal, in VASP, 2 runs (1 atoms): 6 to 15 s each on 16 vCPUs (AMD EPYC, Intel Xeon).", "RPBE bands of a bulk crystal, in VASP (1 atoms): 129 s on 16 vCPUs (AMD EPYC).", "PBEsol bands with spin–orbit coupling of a bulk crystal, in VASP (1 atoms): 426 s on 16 vCPUs (AMD EPYC).", "PBEsol relaxation of a wire, in VASP, 2 runs (9 atoms): 90 to 212 s each on 16 vCPUs (AMD EPYC, Intel Xeon).", "r²SCAN relaxation of a wire, in VASP, 2 runs (9 atoms): 198 to 1,577 s each on 16 vCPUs (Intel Xeon).", "r²SCAN single point of a wire, in VASP, 5 runs (9 atoms): 246 to 2,364 s each on 16 vCPUs (AMD EPYC, Intel Xeon).", "r²SCAN bands of a wire, in VASP, 2 runs (9 atoms): 2,808 to 3,155 s each on 16 vCPUs (AMD EPYC, Intel Xeon).", "r²SCAN single point of a bulk crystal, in VASP (1 atoms): 33 s on 16 vCPUs (Intel Xeon).", "PBEsol bands of a wire, in VASP, 2 runs (9 atoms): 989 to 1,076 s each on 16 vCPUs (AMD EPYC, Intel Xeon).", "PBEsol single point of a wire, in VASP, 2 runs (9 atoms): 254 to 269 s each on 16 vCPUs (AMD EPYC, Intel Xeon).", "PBEsol single point of a bulk crystal, in VASP (1 atoms): 13 s on 16 vCPUs (Intel Xeon).", "RPBE bands of a wire, in VASP, 2 runs (9 atoms): 1,128 to 1,393 s each on 16 vCPUs (AMD EPYC).", "RPBE single point of a wire, in VASP, 2 runs (9 atoms): 183 to 225 s each on 16 vCPUs (Intel Xeon).", "RPBE single point of a bulk crystal, in VASP (1 atoms): 15 s on 16 vCPUs (AMD EPYC).", "PBEsol bands with spin–orbit coupling of a wire, in VASP, 2 runs (9 atoms): 1,794 to 3,002 s each on 16 vCPUs (AMD EPYC, Intel Xeon).", "r²SCAN relaxation and then bands of a wire, in VASP (9 atoms): 2,337 s on 16 vCPUs (Intel Xeon)."]}